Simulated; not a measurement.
{"formula": "Zr8Ag", "space_group": "I4/mmm", "property": "Bader charges", "method": {"name": "r²SCAN, with Bader's analysis of the density", "program": "our DFT code", "known_error": "In our tests on over 100 crystals, our DFT code's and VASP's mean charges of an element differed by 0.01 e in the median, and by about 0.3 e at most, in perchlorates, where our DFT code's match a calculation with all the electrons."}, "notes": ["Sites are numbered by element in the order of the structure's list, and are given only where an element's atoms differ by 0.05 e or more.", "A Bader charge is not an oxidation state: in a salt it's usually smaller, and in an alloy it also counts how the atoms share the space.", "Our own script averages the atoms' charges, and gives any maximum of the density on a bond between two like atoms of a non-metal or metalloid to those atoms.", "Electrons between the atoms, as in an electride, count as an atom's unless the density has a maximum there."], "caution": "The crystal's structure or ground state is in some doubt; see the notes after the results.", "values": {"mean_charges_e": {"Zr": 0.16, "Ag": -1.31}, "charges_of_unlike_sites_e": {"Zr1": 0.28, "Zr2": 0.04}, "mean_basin_volumes_Å3": {"Zr": 21.9, "Ag": 25.6}}, "structure": {"cell": {"a": 11.021, "c": 3.311}, "sites": [["Zr", "8h", 0.3359, 0.3359, 0], ["Zr", "8i", 0.3337, 0, 0], ["Ag", "2a", 0, 0, 0]], "relaxed_in": "r²SCAN", "starting_structure": "a calculated one from the Alexandria database"}, "ground_state": {"method": "r²SCAN", "program": "our DFT code", "energy_above_hull_meV_per_atom": 114, "magnetic_order": "none"}, "notes_on_the_results": {"notes": ["The remaining notes are on the crystal's structure and ground state.", "In the search of magnetic orders, one start lost its moments as it relaxed, and ended about 14 meV per atom below the ground state that is given, in another structure. So the crystal has a lower form."]}, "run_times": {"this_property": ["Our DFT code, r²SCAN single point with Bader charges (9 atoms, 648 k-points): 25 s on 4 vCPUs (AMD EPYC)."]}}